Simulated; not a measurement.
{"material": "amorphous C₅₈H₄₂ at 2.240 g/cm³", "family": "covalent amorphous films", "design": {"base": "C", "second": "H", "second_percent": 42, "third": null, "third_percent": 0, "fourth": null, "fourth_percent": 0, "packing": 91}, "nominal_atomic_percent": {"C": 58.0, "H": 42.0}, "method": "One cell of this glass, which learned potentials quenched from the melt and DFT then relaxed. One cell's values scatter about the glass's. Springs hindered gas molecules from forming while it was hot, and where there is Si they also hinder any O from bonding to C or H. The density is an input. So fast a quench leaves far more dangling bonds than a real film has, and the composition may really crystallise or unmix. VASP then calculated the cells in r²SCAN+rVV10 at one k-point, without spin. A cell counts as relaxed if no force is over 0.15 eV/Å. A learned potential proposes how the ions follow a strain or a field, and directions in which it slides are pinned. That can leave one cell's modulus a fifth too high. The moduli are Voigt's averages, an upper bound. Neighbours are counted within 0.4 Å of the sum of their covalent radii but not across four-membered rings, and their means are over the atoms other than hydrogen. The mean bond length averages each kind of bond's median, and leaves out bonds to hydrogen. The formation energy is from the elements' crystals and molecules, whose runs had their own cutoff and k-meshes, with no correction. The electrons' responses are plain r²SCAN's. The spectrum is of independent electrons on a finer mesh, with the empty bands raised by HSE06's shift. The index is at 633 nm, from ε∞ in a finite field, with that spectrum's dispersion. A defect's absorption can pull a cell's index below √ε∞.", "check_against_measurements": {"summary": "Against measurements on deposited films, at their measured densities, this method's mean error, and its root-mean-square error in a change, were: Young's modulus 15% high and 31% (9 cases, and 4 with no value); index 31% high and 76% (10 cases, and 7 with no value); dielectric constant κ 4% low and 23% (13 cases, and 1 with no value). Over amorphous materials of all sorts, they were 1% high and 2% for 50 bond lengths, and 1% high and 13% for 53 coordination numbers. The index did no better than predicting no change. No formation energy or thermal conductivity was compared.", "properties": {"Young's modulus": {"bar": "missed, with an error in a change of 31%, against a bar of 22% and 143% for predicting no change", "least_change_taken_as_resolved": "37%"}, "dielectric constant κ": {"bar": "missed, with an error in a change of 23%, against a bar of 15% and 40% for predicting no change", "least_change_taken_as_resolved": "27%"}, "mean bond length": {"bar": "missed, with an error in a change of 2.7% among films, against a bar of 2% and 22% for predicting no change", "least_change_taken_as_resolved": "4%"}, "mean coordination number": {"bar": "missed, with an error in a change of 13% (15% among films), against a bar of 10% and 69% for predicting no change", "least_change_taken_as_resolved": "17%"}}, "failed": {"refractive index": "an error in a change of 76%, against a bar of 3.5% and 18% for predicting no change"}}, "atoms_in_the_cell": {"C": 83, "H": 60}, "density_g_per_cm3": 2.24, "youngs_modulus_gpa": 234.217, "mean_coordination": 3.542, "mean_bond_length_angstrom": 1.483, "formation_energy_ev_per_atom": 0.205, "pressure_gpa": 22.843, "bulk_modulus_gpa": 206.493, "shear_modulus_gpa": 89.331, "hse06_gap_between_levels_at_gamma_ev": 0.335, "failures": ["It gave no response to a field. Its gap in r²SCAN is under 0.25 eV, which is too narrow for a finite field."], "structure_from_the_learned_potential": {"cubic_cell_side_angstrom": 9.22, "positions_angstrom": {"C": [[7.592, 0.729, 3.883], [1.573, 1.293, 1.585], [3.919, 2.306, 6.686], [1.91, 2.077, 2.812], [0.389, 3.881, 3.956], [3.697, 5.692, 4.759], [3.95, 4.607, 6.885], [5.856, 5.437, 8.221], [0.352, 1.963, 0.995], [7.471, 2.825, 8.617], [3.165, 1.705, 5.658], [5.932, 6.932, 8.093], [6.214, 8.052, 4.063], [2.869, 3.849, 1.367], [8.619, 4.552, 0.671], [8.673, 3.685, 8.581], [5.42, 1.23, 4.775], [8.791, 5.987, 7.292], [2.562, 7.786, 0.105], [8.292, 1.261, 1.076], [0.058, 2.482, 3.933], [7.14, 7.742, 8.599], [8.93, 9.094, 7.155], [5.629, 3.787, 1.996], [4.455, 4.794, 8.284], [4.748, 7.601, 8.69], [4.02, 1.878, 7.969], [9.111, 4.676, 4.927], [8.312, 7.094, 0.134], [8.916, 1.315, 6.665], [8.08, 9.156, 1.685], [2.29, 6.151, 1.804], [3.882, 0.654, 1.435], [3.998, 0.772, 4.891], [5.208, 1.288, 1.744], [6.138, 3.258, 6.6], [7.498, 8.716, 7.464], [8.939, 8.151, 0.99], [2.33, 7.469, 1.38], [0.336, 6.009, 4.981], [1.249, 1.627, 4.077], [0.214, 8.182, 6.054], [1.065, 1.858, 6.665], [0.671, 2.763, 8.95], [2.139, 3.429, 2.454], [4.036, 8.742, 5.766], [8.29, 8.893, 3.162], [3.937, 5.954, 6.208], [1.802, 7.751, 4.309], [2.777, 8.323, 6.458], [6.952, 3.105, 4.25], [2.768, 1.633, 8.615], [8.35, 4.103, 5.997], [1.613, 8.251, 5.57], [5.886, 1.556, 0.49], [5.56, 2.553, 4.057], [1.833, 1.763, 5.476], [5.088, 2.538, 2.61], [5.258, 5.034, 2.761], [7.543, 7.621, 3.517], [4.911, 4.939, 4.246], [4.737, 3.442, 6.184], [1.554, 5.756, 2.912], [4.644, 3.544, 4.701], [3.512, 5.594, 9.031], [8.978, 4.472, 7.28], [7.986, 2.087, 3.908], [0.034, 6.706, 6.106], [7.274, 1.897, 0.45], [2.984, 6.866, 6.997], [2.761, 1.268, 0.705], [5.307, 2.003, 8.562], [5.121, 7.843, 3.051], [7.959, 5.871, 0.983], [1.528, 2.055, 7.958], [1.095, 6.603, 3.941], [6.398, 0.278, 4.295], [7.174, 3.519, 5.688], [6.336, 2.757, 7.853], [2.875, 5.184, 0.95], [3.377, 6.935, 8.479], [1.368, 4.385, 3.119], [0.199, 6.628, 8.467]], "H": [[5.313, 3.904, 0.976], [6.702, 3.677, 1.935], [6.416, 5.042, 9.041], [8.292, 1.829, 7.383], [3.501, 6.578, 4.208], [5.731, 1.406, 5.817], [5.784, 5.316, 4.795], [4.025, 2.637, 2.73], [0.835, 4.337, 7.121], [4.628, 6.908, 3.115], [4.371, 8.592, 3.134], [4.552, 3.835, 8.758], [6.013, 7.492, 4.975], [1.415, 3.489, 0.088], [7.387, 7.019, 2.648], [6.692, 8.386, 0.124], [3.482, 3.17, 0.83], [3.423, 0.378, 2.369], [2.91, 4.254, 6.915], [1.971, 8.213, 2.05], [0.123, 8.771, 3.34], [2.323, 8.768, 8.981], [4.448, 5.501, 2.228], [4.713, 8.653, 8.406], [6.9, 5.806, 1.169], [4.354, 7.916, 5.165], [7.101, 8.332, 6.523], [4.146, 8.959, 0.952], [2.817, 5.067, 4.66], [1.004, 0.592, 3.944], [8.406, 6.022, 1.961], [4.937, 6.352, 6.251], [6.93, 0.405, 7.643], [8.237, 3.891, 1.437], [2.57, 8.993, 7.284], [4.897, 7.553, 0.542], [3.523, 0.582, 3.939], [7.127, 3.991, 3.644], [0.276, 7.615, 1.739], [6.331, 5.035, 7.334], [0.432, 4.7, 0.957], [0.339, 9.101, 8.033], [8.402, 1.365, 5.729], [8.043, 7.01, 4.239], [0.823, 7.447, 8.162], [5.774, 0.577, 2.321], [7.722, 6.147, 7.327], [7.034, 8.928, 1.539], [0.869, 5.944, 8.972], [2.698, 7.99, 3.767], [3.622, 3.306, 4.416], [2.021, 6.364, 6.958], [1.317, 0.298, 1.917], [6.089, 5.718, 2.687], [4.814, 8.905, 6.508], [0.147, 2.753, 1.717], [5.548, 7.896, 2.057], [5.927, 7.137, 7.03], [0.444, 8.682, 0.398], [8.831, 8.502, 5.209]]}}, "structure_relaxed_by_dft": {"cubic_cell_side_angstrom": 9.22, "positions_angstrom": {"C": [[7.602, 0.704, 3.912], [1.565, 1.295, 1.568], [3.934, 2.314, 6.689], [1.933, 2.055, 2.803], [0.403, 3.848, 3.947], [3.71, 5.682, 4.746], [3.949, 4.606, 6.884], [5.857, 5.464, 8.186], [0.354, 1.992, 1.007], [7.457, 2.875, 8.663], [3.156, 1.723, 5.662], [5.913, 6.963, 8.081], [6.216, 8.03, 4.074], [2.913, 3.831, 1.369], [8.651, 4.574, 0.679], [8.674, 3.704, 8.605], [5.434, 1.229, 4.799], [8.746, 5.986, 7.299], [2.532, 7.77, 0.101], [8.283, 1.306, 1.122], [0.08, 2.448, 3.923], [7.124, 7.761, 8.6], [8.923, 9.104, 7.149], [5.654, 3.784, 2.005], [4.473, 4.801, 8.274], [4.727, 7.608, 8.705], [4.024, 1.87, 7.962], [9.151, 4.635, 4.951], [8.298, 7.112, 0.138], [8.886, 1.319, 6.659], [8.071, 9.175, 1.695], [2.271, 6.123, 1.796], [3.869, 0.651, 1.452], [4.001, 0.784, 4.903], [5.199, 1.275, 1.752], [6.161, 3.271, 6.601], [7.487, 8.732, 7.463], [8.928, 8.176, 0.988], [2.295, 7.446, 1.373], [0.358, 5.98, 5.018], [1.266, 1.582, 4.062], [0.199, 8.182, 6.042], [1.038, 1.877, 6.649], [0.657, 2.756, 8.948], [2.179, 3.415, 2.456], [4.029, 8.743, 5.766], [8.287, 8.876, 3.163], [3.925, 5.954, 6.199], [1.798, 7.745, 4.299], [2.764, 8.323, 6.45], [6.986, 3.1, 4.259], [2.757, 1.606, 8.595], [8.411, 4.059, 6.017], [1.598, 8.293, 5.547], [5.878, 1.56, 0.501], [5.593, 2.548, 4.065], [1.828, 1.726, 5.477], [5.112, 2.531, 2.621], [5.292, 5.039, 2.766], [7.533, 7.601, 3.498], [4.943, 4.944, 4.25], [4.759, 3.435, 6.179], [1.564, 5.736, 2.923], [4.671, 3.546, 4.698], [3.51, 5.585, 9.02], [8.99, 4.492, 7.31], [8.004, 2.06, 3.903], [9.204, 6.697, 6.102], [7.261, 1.933, 0.494], [2.959, 6.863, 6.981], [2.751, 1.253, 0.689], [5.31, 2.018, 8.574], [5.112, 7.848, 3.056], [7.96, 5.884, 0.992], [1.511, 2.038, 7.948], [1.105, 6.583, 3.95], [6.407, 0.261, 4.33], [7.207, 3.494, 5.698], [6.342, 2.794, 7.882], [2.871, 5.156, 0.938], [3.359, 6.928, 8.478], [1.39, 4.354, 3.126], [0.176, 6.655, 8.455]], "H": [[5.329, 3.895, 0.984], [6.728, 3.672, 1.935], [6.437, 5.068, 8.996], [8.269, 1.838, 7.368], [3.506, 6.567, 4.192], [5.739, 1.402, 5.842], [5.809, 5.324, 4.811], [4.048, 2.638, 2.747], [0.859, 4.395, 7.189], [4.624, 6.908, 3.109], [4.36, 8.596, 3.154], [4.58, 3.844, 8.749], [6.018, 7.458, 4.983], [1.406, 3.491, 0.051], [7.34, 7.044, 2.605], [6.67, 8.405, 0.128], [3.543, 3.152, 0.848], [3.397, 0.394, 2.391], [2.904, 4.255, 6.911], [1.946, 8.174, 2.069], [0.118, 8.733, 3.341], [2.339, 8.766, 8.984], [4.478, 5.505, 2.232], [4.69, 8.668, 8.446], [6.898, 5.787, 1.163], [4.33, 7.934, 5.131], [7.094, 8.338, 6.522], [4.113, 8.938, 0.993], [2.842, 5.04, 4.645], [1.018, 0.55, 3.906], [8.399, 6.037, 1.976], [4.916, 6.373, 6.246], [6.915, 0.425, 7.636], [8.284, 3.928, 1.472], [2.557, 8.984, 7.287], [4.886, 7.532, 0.558], [3.516, 0.601, 3.953], [7.168, 3.979, 3.643], [0.269, 7.638, 1.735], [6.324, 5.085, 7.289], [0.467, 4.75, 0.94], [0.336, 9.123, 8.028], [8.372, 1.342, 5.723], [8.055, 6.95, 4.175], [0.779, 7.477, 8.126], [5.763, 0.557, 2.324], [7.678, 6.134, 7.361], [7.027, 8.957, 1.531], [0.868, 5.981, 8.945], [2.713, 7.965, 3.774], [3.65, 3.314, 4.396], [1.996, 6.359, 6.958], [1.292, 0.295, 1.865], [6.126, 5.723, 2.692], [4.816, 8.88, 6.508], [0.191, 2.796, 1.717], [5.536, 7.915, 2.061], [5.902, 7.197, 7.023], [0.421, 8.713, 0.384], [8.788, 8.509, 5.215]]}}, "run_times": ["melt and quenches on learned NEPs in LAMMPS, and an anneal on PET-MAD-S 1.6, 6 runs (142 to 143 atoms): 9,746 to 14,778 s each on 4 vCPUs (AMD EPYC).", "r²SCAN+rVV10 relaxation in VASP, 6 runs (142 to 143 atoms): 367 to 1,690 s each on 16 vCPUs (AMD EPYC).", "r²SCAN response to a field in VASP, with no result, 2 runs: 57 to 92 s each on 16 vCPUs (AMD EPYC).", "r²SCAN+rVV10 elastic constants in VASP, 6 runs (142 to 143 atoms): 639 to 1,437 s each on 16 vCPUs (AMD EPYC).", "HSE06 levels in VASP, 4 runs (143 atoms): 78 to 194 s each on 16 vCPUs (AMD EPYC, Intel Xeon).", "r²SCAN optical spectrum in VASP, 4 runs (143 atoms): 308 to 580 s each on 16 vCPUs (AMD EPYC).", "r²SCAN response to a field in VASP, 2 runs (143 atoms): 927 to 1,244 s each on 16 vCPUs (AMD EPYC).", "r²SCAN+rVV10 force constants in VASP, 2 runs (143 atoms): 643 to 673 s each on 16 vCPUs (AMD EPYC)."]}